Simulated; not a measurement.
{"formula": "AgSn2TeS3", "space_group": "R-3m", "property": "effective masses", "method": {"name": "r²SCAN+rVV10 without spin–orbit coupling or phonons, as the bare bands' conductivity masses, averaged over each edge's carriers at 300 K", "program": "The DFT code and BoltzTraP2 26.3.1"}, "notes": ["A carrier's mass is the harmonic mean over directions.", "The distance to the next band is the least at one k-point, among the states within 0.1 eV of the edge.", "A density-of-states mass gives the effective density of states at 300 K, and can lie under the conductivity mass where a band isn't parabolic.", "Coordinates of k are in the reciprocal axes of the conventional cell.", "The remaining notes are on the crystal's structure and ground state.", "r²SCAN+rVV10 puts Cu's and Ag's filled d levels too high, so such a compound's gap is typically 0.6 to 1.1 eV too narrow, and can close."], "caution": "Some of these results are doubtful; see the notes after them.", "structure": {"cell": {"a": 7.841, "c": 20.267}, "sites": [["Ag", "6c", 0, 0, 0.4261], ["Sn", "3a", 0, 0, 0], ["Sn", "9d", 0.5, 0, 0.5], ["Te", "6c", 0, 0, 0.2597], ["S", "18h", 0.153, 0.847, 0.0982]], "relaxed_in": "r²SCAN+rVV10", "starting_structure": "a calculated one from the Alexandria database"}, "values": {"electron_mass_mₑ": 0.58, "electron_masses_by_direction_mₑ": {"in the ab plane": 0.57, "along c": 0.6}, "electron_density_of_states_mass_mₑ": 0.52, "effective_density_of_conduction_states_at_300_K_per_cm3": 9.4e+18, "conduction_bottom_at": "Γ", "distance_to_the_next_conduction_band_eV": 0.0, "hole_mass_mₑ": 0.88, "hole_masses_by_direction_mₑ": {"in the ab plane": 4.3, "along c": 0.34}, "hole_density_of_states_mass_mₑ": 3.8, "effective_density_of_valence_states_at_300_K_per_cm3": 1.9e+20, "valence_top_at": "near k = (0.14, 0.11, 1.49)", "distance_to_the_next_valence_band_eV": 0.81}, "ground_state": {"method": "r²SCAN+rVV10", "program": "dft", "energy_above_hull_meV_per_atom": 60, "magnetic_order": "none"}, "notes_on_the_results": {"notes": ["The gap of these bands, 0.10 eV, is well under HSE06's with spin–orbit coupling, 0.49, so their edges may be other states than the real ones, or have other shapes."], "on_the_method": {"known_error": "These bands' gap is far from HSE06's, which our tests don't cover, and a light band's mass can then be off by a factor of two or more."}}, "run_times": {"this_property": ["r²SCAN+rVV10 single point with band energies, 6 runs (14 atoms, 4×4×4 k-mesh): from 7 s (bands at 24 k-points) to 36 s (bands at 320 k-points) on 16 vCPUs (AMD EPYC), summing to 2.0 min.", "r²SCAN+rVV10 single point with band energies (14 atoms, 4×4×4 k-mesh, bands at 1 k-point): 16 s on 4 vCPUs (AMD EPYC).", "BoltzTraP2, band interpolation and Boltzmann transport (14 atoms, 4 bands, 636 irreducible k-points): 22 s on 4 vCPUs (AMD EPYC).", "Together these used 35 vCPU-minutes."]}}